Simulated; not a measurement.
{"material": "R-3m Ti₈C₅(0001) on Fd-3m YPt₂(111)", "family": "joints between two conductors", "design": {"substrate": "YPt2", "film": "Ti8C5", "fit": 1}, "method": "One abrupt interface between two stoichiometric slabs in vacuum, at 0 K, with the film strained to the substrate. Indices are on the axes of each space group's standard setting. Each crystal was relaxed beforehand in r²SCAN+rVV10 in VASP. The learned potential PET-MAD ranked its faces and endings, and with D3 chose the arrangement, and but for magnetic metals and some other magnets set the film's thinning and inner displacements and each slab's far face, which DFT holds as they are. r²SCAN+rVV10 in our DFT code (PAW, 480 eV, dipole correction) relaxed up to 6 Å on each side of the interface, and the same atoms of each slab alone, for up to three pairs of endings. The values are those of the pair with the highest work of separation less the cost of its two cuts, which is the potential's less what the bare slabs gain in DFT.", "check_against_measurements": {"summary": "The works were compared with published values for 30 pairs. The 6 pairs of solid elements, whose values rest on estimated surface energies, were 0.27 J/m² off (root mean square), but the 24 of a metal on a carbide, nitride or boride, mostly measured as liquid drops and then raised by 28% (the median by which the solid metals' calculated surface energies exceed their liquids' measured surface tensions), were 1.3 J/m² too high on average, and their differences hardly beat predicting none (1.15 against 1.26 J/m²). The work functions of 41 faces, nearly all of elements, were 0.31 eV off, and 0.11 eV too low on average. Works between other compounds, and the distance, are unchecked. About a fifth of the library was added after this comparison: most of its magnets, ordered alloys and semimetals, every crystal of over 24 atoms, and those with Pr, Nd or a noble gas.", "properties": {"work of separation": {"bar": "missed, with an error in a change of 1.18 J/m², against a bar of 0.45 and 1.44 for predicting no change", "least_change_taken_as_resolved": "1.45 J/m²"}, "contact potential": {"bar": "missed, with an error in a change of 0.41 eV, against a bar of 0.30 and 0.82 for predicting no change", "least_change_taken_as_resolved": "0.45 eV"}}}, "warnings": ["Nothing tests how far the two crystals would react in time, or whether this interface could be grown. Other faces, endings or oxygen contents can give very different values."], "substrate": {"formula": "YPt2", "space_group": "Fd-3m", "lattice_lengths_A": [7.633, 7.633, 7.633], "face": "(111)", "cells_in_the_ending": 1, "outer_planes_before_relaxing": "Pt₃, Y at 1.7 Å, Pt at 2.2 Å, Y at 2.8 Å", "on_the_relaxed_bare_face": "each element's outermost atom lies at a depth of 0.0 Å for Pt and 1.2 Å for Y", "bare_work_function_eV": 4.93}, "film": {"formula": "Ti8C5", "space_group": "R-3m", "lattice_lengths_A": [6.117, 6.117, 14.826], "face": "(0001)", "cells_in_the_ending": 1, "outer_planes_before_relaxing": "Ti₄, C₄ at 1.2 Å, Ti₄ at 2.3 Å", "on_the_relaxed_bare_face": "each element's outermost atom lies at a depth of 0.0 Å for Ti and 1.1 Å for C", "note": "The lattice lengths are the unstrained crystal's, and the bare levels the strained film's.", "bare_work_function_eV": 4.7}, "fit": "3 cells of Ti₈C₅(0001) on 4 of YPt₂(111), with [01-10] along [10-1], in 100.9 Å² and 189 atoms; the film is strained by +1.9% and +1.9% in the plane and −0.8% along its normal", "values": {"work_of_separation_J_per_m2": 4.75, "shortest_distance_across_A": 2.65, "contact_potential_eV": -0.23}, "standard_errors": {}, "definitions": {"work_of_separation_J_per_m2": "The energy to part the interface into two relaxed slabs, with the film still strained.", "shortest_distance_across_A": "The shortest distance between an atom of the substrate and one of the film.", "contact_potential_eV": "The film's work function less the substrate's, on the bare faces that join."}, "search": ["the learned potential PET-MAD, with D3's dispersion, relaxed 48 placings of 6 pairs of endings, and has a work of separation of 5.18 J/m² for this one", "YPt₂ ends, before relaxing and in one cell of its face, in Pt₃, Y at 1.7 Å, Pt at 2.2 Å, Y at 2.8 Å", "Ti₈C₅ ends, before relaxing and in one cell of its face, in Ti₄, C₄ at 1.2 Å, Ti₄ at 2.3 Å"], "other_endings": ["in the same DFT with Ti₈C₅ ending in C, Ti₄ at 1.3 Å, C₄ at 2.5 Å, which ranks 0.69 J/m² behind: contact potential −0.17 eV and work of separation 4.04 J/m², with a bare work function of 4.76 eV for Ti₈C₅ and C–Pt nearest across (its joined cell's furthest atom, of C, moved 0.74 Å)", "in the same DFT with YPt₂ ending in Y, Pt at 0.6 Å, Y at 1.1 Å, Pt₃ at 2.8 Å and Ti₈C₅ ending in C, Ti₄ at 1.3 Å, C₄ at 2.5 Å, which ranks 0.80 J/m² behind: contact potential +0.97 eV and work of separation 3.92 J/m², with a bare work function of 3.79 eV for YPt₂, a bare work function of 4.76 eV for Ti₈C₅ and C–Pt nearest across (its joined cell's furthest atom, of Y, moved 0.49 Å)"], "bonding": "shortest distance across 2.65 Å (Ti–Pt, the film's atom first); contacts within 1.17 times their covalent radii and 0.7 Å of both atoms' shortest: Ti–Pt 30.7 per nm² at 2.65–3.36 Å, Ti–Y 4.0 per nm² at 3.43–3.48 Å", "structure": {"cell_A": [[10.794, 0.0, 0.0], [-5.397, 9.348, 0.0], [0.0, 0.0, 40.32]], "symbols": "Y Pt Y Pt Pt Pt Y Pt Y Pt Pt Pt Y Pt Y Pt Pt Pt Y Pt Y Pt Pt Pt Y Pt Y Pt Pt Pt Y Pt Y Pt Pt Pt Y Pt Y Pt Pt Pt Y Pt Y Pt Pt Pt Y Pt Y Pt Pt Pt Y Pt Y Pt Pt Pt Y Pt Y Pt Pt Pt Y Pt Y Pt Pt Pt C Ti Ti Ti Ti C C C C Ti Ti Ti Ti C Ti Ti Ti Ti C C C C Ti Ti Ti Ti C Ti Ti Ti Ti C C C C Ti Ti Ti Ti C Ti Ti Ti Ti C C C C Ti Ti Ti Ti C Ti Ti Ti Ti C C C C Ti Ti Ti Ti C Ti Ti Ti Ti C C C C Ti Ti Ti Ti C Ti Ti Ti Ti C C C C Ti Ti Ti Ti C Ti Ti Ti Ti C C C C Ti Ti Ti Ti C Ti Ti Ti Ti C C C C Ti Ti Ti Ti", "substrate_atoms": 72, "positions_from_the_learned_potential_A": [[0.01, 0.0, 6.77], [-0.01, 3.11, 7.12], [2.7, 1.56, 7.9], [-1.35, 3.89, 9.4], [1.34, 3.9, 9.4], [0.0, 1.56, 9.4], [2.7, 1.56, 11.13], [0.0, 0.0, 11.6], [0.0, 3.12, 12.15], [4.03, 0.77, 13.77], [1.32, 0.79, 13.79], [2.7, 3.13, 13.79], [0.01, 3.12, 15.44], [2.7, 1.56, 15.96], [-5.39, 9.34, 16.82], [1.41, 2.43, 18.19], [4.11, 2.26, 18.19], [-2.8, 9.34, 18.19], [-2.69, 4.67, 6.77], [-2.71, 7.78, 7.12], [0.0, 6.23, 7.9], [-4.05, 8.56, 9.4], [-1.36, 8.57, 9.4], [-2.69, 6.24, 9.4], [0.0, 6.23, 11.13], [-2.7, 4.67, 11.6], [-2.7, 7.79, 12.15], [1.38, 5.47, 13.79], [-1.33, 5.46, 13.77], [0.02, 7.81, 13.8], [-2.69, 7.8, 15.44], [0.0, 6.23, 15.96], [-2.68, 4.68, 16.82], [-1.29, 7.11, 18.19], [1.41, 6.93, 18.19], [-0.08, 4.67, 18.19], [5.4, 0.0, 6.77], [5.39, 3.11, 7.12], [8.1, 1.56, 7.9], [4.05, 3.89, 9.4], [6.74, 3.9, 9.4], [5.4, 1.56, 9.4], [8.1, 1.56, 11.13], [5.4, 0.0, 11.6], [5.4, 3.12, 12.15], [9.43, 0.8, 13.77], [6.72, 0.82, 13.78], [8.09, 3.15, 13.81], [5.41, 3.12, 15.44], [8.1, 1.55, 15.96], [5.4, 0.0, 16.82], [6.8, 2.44, 18.19], [-1.28, 2.25, 18.18], [2.6, 9.34, 18.19], [2.7, 4.67, 6.77], [2.69, 7.78, 7.12], [5.4, 6.23, 7.9], [1.35, 8.56, 9.4], [4.04, 8.57, 9.4], [2.7, 6.24, 9.4], [5.4, 6.23, 11.13], [2.7, 4.67, 11.6], [2.7, 7.79, 12.15], [6.78, 5.5, 13.79], [4.07, 5.44, 13.77], [5.38, 7.81, 13.8], [2.7, 7.8, 15.44], [5.39, 6.23, 15.96], [2.71, 4.68, 16.81], [4.1, 7.1, 18.19], [-3.98, 6.92, 18.18], [5.3, 4.67, 18.19], [-0.89, 4.66, 33.55], [-1.74, 3.21, 32.43], [6.18, 1.55, 32.42], [3.66, 9.24, 32.43], [6.3, 4.67, 32.36], [8.1, 1.55, 31.35], [8.09, 4.66, 31.26], [5.4, 6.22, 31.26], [5.4, 3.11, 31.26], [-0.9, 4.67, 30.08], [7.17, 6.18, 30.11], [4.55, 4.66, 30.11], [7.17, 3.16, 30.11], [6.3, 4.66, 28.83], [5.43, 3.17, 27.54], [8.03, 4.66, 27.54], [5.44, 6.16, 27.54], [8.1, 1.55, 27.53], [-0.9, 4.66, 26.38], [9.9, 1.55, 26.38], [7.2, 3.11, 26.38], [7.2, 6.22, 26.38], [6.3, 4.66, 25.23], [8.97, 3.05, 25.22], [6.37, 1.55, 25.22], [8.97, 0.05, 25.22], [8.1, 1.55, 23.93], [7.24, 0.06, 22.65], [9.83, 1.55, 22.65], [7.24, 3.05, 22.65], [-0.9, 4.67, 22.6], [6.32, 4.67, 21.49], [6.29, 1.53, 21.46], [3.63, 9.33, 21.46], [-1.8, 3.13, 21.46], [8.1, 1.55, 20.35], [5.41, 3.12, 20.39], [8.08, 4.67, 20.31], [5.41, 6.21, 20.38], [4.5, 7.78, 33.55], [3.66, 6.33, 32.43], [0.78, 4.66, 32.42], [3.66, 3.01, 32.43], [0.9, 7.78, 32.36], [2.7, 4.66, 31.35], [2.7, 7.78, 31.26], [0.0, 9.33, 31.26], [0.0, 6.23, 31.26], [4.5, 7.78, 30.08], [1.78, 9.3, 30.11], [-0.85, 7.78, 30.11], [1.78, 6.27, 30.11], [0.9, 7.78, 28.83], [0.03, 6.28, 27.54], [2.63, 7.78, 27.54], [0.04, 9.28, 27.54], [2.7, 4.66, 27.53], [4.5, 7.78, 26.38], [4.5, 4.66, 26.38], [1.8, 6.22, 26.38], [1.8, 9.34, 26.38], [0.9, 7.78, 25.23], [3.57, 6.16, 25.22], [0.97, 4.67, 25.22], [3.57, 3.16, 25.22], [2.7, 4.66, 23.93], [1.85, 3.18, 22.65], [4.42, 4.67, 22.65], [1.85, 6.15, 22.65], [4.51, 7.79, 22.6], [0.89, 7.8, 21.49], [0.92, 4.67, 21.46], [3.6, 3.12, 21.46], [3.6, 6.21, 21.46], [2.7, 4.66, 20.25], [0.01, 6.24, 20.38], [2.69, 7.78, 20.39], [0.02, 9.32, 20.3], [4.5, 1.55, 33.55], [3.66, 0.09, 32.43], [6.18, 7.78, 32.42], [-1.74, 6.12, 32.43], [0.9, 1.55, 32.36], [-2.7, 7.78, 31.35], [2.7, 1.55, 31.26], [0.0, 3.1, 31.26], [-5.39, 9.34, 31.26], [4.5, 1.55, 30.08], [1.78, 3.06, 30.11], [-0.85, 1.55, 30.11], [1.78, 0.04, 30.11], [0.9, 1.55, 28.83], [0.03, 0.05, 27.54], [2.63, 1.54, 27.54], [0.04, 3.05, 27.54], [-2.69, 7.78, 27.53], [4.5, 1.55, 26.38], [-0.9, 7.78, 26.38], [-3.59, 9.34, 26.38], [1.8, 3.11, 26.38], [0.9, 1.55, 25.23], [-1.83, 9.28, 25.22], [-4.43, 7.78, 25.22], [-1.83, 6.28, 25.22], [-2.69, 7.78, 23.94], [-3.55, 6.29, 22.65], [-0.97, 7.78, 22.65], [-3.56, 9.28, 22.65], [4.51, 1.54, 22.6], [0.9, 1.53, 21.49], [6.28, 7.8, 21.46], [-1.8, 6.19, 21.46], [3.63, 0.0, 21.46], [-2.69, 7.78, 20.36], [0.02, 0.01, 20.3], [2.69, 1.55, 20.38], [0.02, 3.1, 20.39]], "relaxed_positions_A": [[0.01, 0.0, 6.77], [-0.01, 3.11, 7.12], [2.7, 1.56, 7.9], [-1.35, 3.89, 9.4], [1.34, 3.9, 9.4], [0.0, 1.56, 9.4], [2.7, 1.56, 11.13], [0.0, 0.0, 11.6], [0.0, 3.12, 12.15], [4.08, 0.8, 13.8], [1.37, 0.71, 13.8], [2.65, 3.1, 13.77], [0.01, 3.1, 15.43], [2.7, 1.58, 15.97], [-5.39, 9.34, 16.85], [1.4, 2.41, 18.22], [4.1, 2.27, 18.21], [-2.77, 9.34, 18.2], [-2.69, 4.67, 6.77], [-2.71, 7.78, 7.12], [0.0, 6.23, 7.9], [-4.05, 8.56, 9.4], [-1.36, 8.57, 9.4], [-2.69, 6.24, 9.4], [0.0, 6.23, 11.13], [-2.7, 4.67, 11.6], [-2.7, 7.79, 12.15], [1.41, 5.5, 13.81], [-1.3, 5.39, 13.78], [-0.04, 7.78, 13.79], [-2.68, 7.78, 15.43], [0.0, 6.22, 15.97], [-2.68, 4.67, 16.85], [-1.3, 7.09, 18.21], [1.4, 6.94, 18.21], [-0.07, 4.66, 18.21], [5.4, 0.0, 6.77], [5.39, 3.11, 7.12], [8.1, 1.56, 7.9], [4.05, 3.89, 9.4], [6.74, 3.9, 9.4], [5.4, 1.56, 9.4], [8.1, 1.56, 11.13], [5.4, 0.0, 11.6], [5.4, 3.12, 12.15], [9.47, 0.84, 13.79], [6.77, 0.73, 13.79], [8.03, 3.12, 13.8], [5.41, 3.11, 15.43], [8.09, 1.56, 15.97], [5.4, -0.0, 16.85], [6.79, 2.42, 18.21], [-1.29, 2.26, 18.2], [2.62, 9.34, 18.2], [2.7, 4.67, 6.77], [2.69, 7.78, 7.12], [5.4, 6.23, 7.9], [1.35, 8.56, 9.4], [4.04, 8.57, 9.4], [2.7, 6.24, 9.4], [5.4, 6.23, 11.13], [2.7, 4.67, 11.6], [2.7, 7.79, 12.15], [6.81, 5.53, 13.81], [4.1, 5.37, 13.78], [5.32, 7.79, 13.79], [2.71, 7.79, 15.44], [5.38, 6.23, 15.97], [2.71, 4.67, 16.85], [4.09, 7.09, 18.22], [-3.99, 6.94, 18.2], [5.32, 4.67, 18.21], [-0.9, 4.66, 33.57], [-1.74, 3.21, 32.44], [6.18, 1.55, 32.44], [3.66, 9.24, 32.44], [6.29, 4.67, 32.37], [8.09, 1.55, 31.37], [8.09, 4.67, 31.28], [5.4, 6.22, 31.27], [5.4, 3.11, 31.28], [-0.9, 4.67, 30.09], [7.17, 6.18, 30.13], [4.55, 4.67, 30.13], [7.17, 3.16, 30.13], [6.3, 4.67, 28.84], [5.43, 3.17, 27.55], [8.03, 4.66, 27.55], [5.44, 6.17, 27.55], [8.1, 1.55, 27.54], [-0.9, 4.67, 26.4], [9.9, 1.55, 26.4], [7.2, 3.11, 26.39], [7.2, 6.22, 26.39], [6.3, 4.66, 25.24], [8.97, 3.05, 25.24], [6.36, 1.55, 25.24], [8.96, 0.05, 25.24], [8.1, 1.55, 23.94], [7.24, 0.05, 22.67], [9.83, 1.56, 22.67], [7.23, 3.05, 22.67], [-0.89, 4.67, 22.61], [6.32, 4.67, 21.54], [6.28, 1.53, 21.48], [3.63, 9.34, 21.48], [-1.81, 3.14, 21.48], [8.1, 1.55, 20.35], [5.41, 3.13, 20.39], [8.06, 4.67, 20.33], [5.41, 6.21, 20.38], [4.5, 7.78, 33.57], [3.66, 6.33, 32.44], [0.78, 4.67, 32.44], [3.66, 3.01, 32.44], [0.9, 7.79, 32.37], [2.7, 4.67, 31.37], [2.69, 7.78, 31.28], [0.0, 9.34, 31.27], [0.0, 6.23, 31.28], [4.5, 7.78, 30.09], [1.77, 9.3, 30.13], [-0.85, 7.78, 30.13], [1.77, 6.27, 30.13], [0.9, 7.78, 28.84], [0.03, 6.29, 27.55], [2.63, 7.78, 27.55], [0.04, 9.28, 27.55], [2.7, 4.67, 27.54], [4.5, 7.78, 26.4], [4.5, 4.67, 26.4], [1.8, 6.22, 26.39], [1.8, 9.34, 26.39], [0.9, 7.78, 25.24], [3.57, 6.16, 25.24], [0.97, 4.67, 25.24], [3.56, 3.16, 25.24], [2.7, 4.67, 23.94], [1.84, 3.18, 22.66], [4.42, 4.67, 22.66], [1.84, 6.16, 22.66], [4.5, 7.78, 22.61], [0.89, 7.8, 21.54], [0.91, 4.67, 21.48], [3.6, 3.12, 21.48], [3.6, 6.22, 21.48], [2.7, 4.67, 20.28], [0.02, 6.24, 20.38], [2.68, 7.78, 20.38], [0.02, 9.32, 20.33], [4.5, 1.55, 33.57], [3.66, 0.09, 32.44], [6.18, 7.78, 32.44], [-1.74, 6.12, 32.44], [0.9, 1.55, 32.37], [-2.7, 7.78, 31.37], [2.69, 1.55, 31.28], [0.0, 3.1, 31.27], [-5.4, 9.34, 31.28], [4.5, 1.55, 30.09], [1.77, 3.06, 30.13], [-0.85, 1.55, 30.13], [1.77, 0.04, 30.13], [0.9, 1.55, 28.84], [0.03, 0.05, 27.55], [2.63, 1.55, 27.55], [0.04, 3.05, 27.55], [-2.7, 7.78, 27.54], [4.5, 1.55, 26.4], [-0.9, 7.78, 26.4], [-3.6, 9.34, 26.39], [1.8, 3.11, 26.39], [0.9, 1.55, 25.24], [-1.83, 9.28, 25.24], [-4.43, 7.79, 25.24], [-1.83, 6.28, 25.24], [-2.7, 7.78, 23.94], [-3.57, 6.29, 22.66], [-0.97, 7.78, 22.66], [-3.55, 9.29, 22.66], [4.5, 1.55, 22.61], [0.89, 1.54, 21.54], [6.27, 7.81, 21.48], [-1.8, 6.2, 21.48], [3.63, 0.01, 21.48], [-2.7, 7.78, 20.35], [0.02, 0.03, 20.33], [2.68, 1.56, 20.38], [0.02, 3.1, 20.38]], "largest_force_eV_per_A": 0.037}, "run_times": ["structure search with the learned potential PET-MAD and D3 (189 atoms): 469 s on 16 vCPUs (AMD EPYC).", "r²SCAN+rVV10 relaxation of a slab in our DFT code, 7 runs (72 to 189 atoms): 78 to 725 s each on 16 vCPUs (Intel Xeon).", "r²SCAN+rVV10 single point of a slab in our DFT code, 3 runs (189 atoms): 299 to 570 s each on 60 vCPUs (AMD EPYC, Intel Xeon).", "r²SCAN+rVV10 single point of a slab in our DFT code, 4 runs (72 to 117 atoms): 101 to 328 s each on 16 vCPUs (Intel Xeon)."]}